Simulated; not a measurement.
{"series": "Capture at the (-2/-3) level of S_O in monoclinic HfO₂, alone and with a neighbouring defect", "what_changes": "the neighbour", "about": "These values are gathered from the members' own records, and the series may have further members that aren't given here. A pair of members is compared in the methods that have both. The methods disagree on it if two put it in opposite orders, each by more than any stated margin, and it's otherwise too close to tell if one is within that margin. Signs are counted likewise. A percentage is null where the mean size is within the margin. Agreement between methods doesn't show that they're right.", "quantities": [{"quantity": "the level above the valence band, in eV", "methods_and_checks": ["DFT, in supercells of 120 to 224 sites, with the screened hybrid HSE06, r²SCAN with 1/ε∞ of exact exchange (DD-r²SCAN), the middle-range hybrid HISS and plain r²SCAN. Each has its own band edges and its own curves, along the line between the two charges' minima. A small v is a vacancy. HSE06's levels passed their lab check, missing 55 measured ones, mostly in Si, Ge and GaN, by 0.13 eV on average (10% of the gap), while HISS's and r²SCAN's failed it. HSE06's differences within a host missed by 0.14 eV, nearly their own mean size, its only three in oxides were about 0.4 eV too shallow, and no gate oxide or silicon nitride was checked."], "members": [{"member": "S_O–N_i", "note": "It lies on site 2 of O's 2 kinds (3 Hf at a mean 2.08 Å in the crystal). Its own record has further notes. In S_O–N_i(-2), S has left its site. In S_O–N_i(-3), S has left its site.", "HSE06": 3.66, "DD-r²SCAN": 4.16, "HISS": 4.3, "r²SCAN": 2.9}, {"member": "S_O–W_Hf", "note": "It lies on site 2 of O's 2 kinds (3 Hf at a mean 2.08 Å in the crystal). -2 is never the stable charge. Its own record has further notes.", "HSE06": 5.31, "DD-r²SCAN": 5.88, "HISS": 6.13, "r²SCAN": 4.46}], "agreement": {"margin": 0.03, "all methods": {"on_each_member's_sign": {"agree": 2, "disagree": 0}, "on_each_pair's_order": {"agree": 1, "disagree": 0}}, "DD-r²SCAN against HSE06": {"on_each_member's_sign": {"agree": 2, "disagree": 0}, "on_each_pair's_order": {"agree": 1, "disagree": 0}, "mean_difference": 0.535, "mean_absolute_difference_as_percent_of_the_mean_size": 11.9, "mean_absolute_difference_in_changes_between_members_as_percent_of_their_mean_size": 4.2}, "HISS against HSE06": {"on_each_member's_sign": {"agree": 2, "disagree": 0}, "on_each_pair's_order": {"agree": 1, "disagree": 0}, "mean_difference": 0.73, "mean_absolute_difference_as_percent_of_the_mean_size": 16.3, "mean_absolute_difference_in_changes_between_members_as_percent_of_their_mean_size": 10.9}, "r²SCAN against HSE06": {"on_each_member's_sign": {"agree": 2, "disagree": 0}, "on_each_pair's_order": {"agree": 1, "disagree": 0}, "mean_difference": -0.805, "mean_absolute_difference_as_percent_of_the_mean_size": 17.9, "mean_absolute_difference_in_changes_between_members_as_percent_of_their_mean_size": 5.5}}}, {"quantity": "the mean of the two charges' relaxation energies, in eV", "methods_and_checks": ["DFT, in supercells of 120 to 224 sites, with the screened hybrid HSE06, r²SCAN with 1/ε∞ of exact exchange (DD-r²SCAN), the middle-range hybrid HISS and plain r²SCAN. Each has its own band edges and its own curves, along the line between the two charges' minima. A small v is a vacancy. These missed their lab check: 20 in HSE06, mostly in GaN, were too large by 0.17 eV on average (53% of their mean), as an offset and not a factor, though changes within a host were good to 28%."], "members": [{"member": "S_O–N_i", "note": "It lies on site 2 of O's 2 kinds (3 Hf at a mean 2.08 Å in the crystal). Its own record has further notes. In S_O–N_i(-2), S has left its site. In S_O–N_i(-3), S has left its site.", "HSE06": 1.68, "DD-r²SCAN": 1.73, "HISS": 1.8, "r²SCAN": 1.55}, {"member": "S_O–W_Hf", "note": "It lies on site 2 of O's 2 kinds (3 Hf at a mean 2.08 Å in the crystal). -2 is never the stable charge. Its own record has further notes.", "HSE06": 0.81, "DD-r²SCAN": 0.8, "HISS": 0.84, "r²SCAN": 0.68}], "agreement": {"margin": 0.03, "all methods": {"on_each_member's_sign": {"agree": 2, "disagree": 0}, "on_each_pair's_order": {"agree": 1, "disagree": 0}}, "DD-r²SCAN against HSE06": {"on_each_member's_sign": {"agree": 2, "disagree": 0}, "on_each_pair's_order": {"agree": 1, "disagree": 0}, "mean_difference": 0.02, "mean_absolute_difference_as_percent_of_the_mean_size": 2.4, "mean_absolute_difference_in_changes_between_members_as_percent_of_their_mean_size": 6.9}, "HISS against HSE06": {"on_each_member's_sign": {"agree": 2, "disagree": 0}, "on_each_pair's_order": {"agree": 1, "disagree": 0}, "mean_difference": 0.075, "mean_absolute_difference_as_percent_of_the_mean_size": 6.0, "mean_absolute_difference_in_changes_between_members_as_percent_of_their_mean_size": 10.3}, "r²SCAN against HSE06": {"on_each_member's_sign": {"agree": 2, "disagree": 0}, "on_each_pair's_order": {"agree": 1, "disagree": 0}, "mean_difference": -0.13, "mean_absolute_difference_as_percent_of_the_mean_size": 10.4, "mean_absolute_difference_in_changes_between_members_as_percent_of_their_mean_size": 0.0}}}, {"quantity": "the classical barrier to capturing an electron, in eV, where the level is in the gap and the curves give one under 2.5", "methods_and_checks": ["DFT, in supercells of 120 to 224 sites, with the screened hybrid HSE06, r²SCAN with 1/ε∞ of exact exchange (DD-r²SCAN), the middle-range hybrid HISS and plain r²SCAN. Each has its own band edges and its own curves, along the line between the two charges' minima. A small v is a vacancy. These missed their lab check: half of 16 in HSE06 were 0.12 to 2.3 eV where the measured activation energy is under 0.09, so a high one doesn't show that the real capture is slow."], "members": [{"member": "S_O–N_i", "note": "It lies on site 2 of O's 2 kinds (3 Hf at a mean 2.08 Å in the crystal). Its own record has further notes. In S_O–N_i(-2), S has left its site. In S_O–N_i(-3), S has left its site.", "HSE06": 0.02, "HISS": 0.04, "r²SCAN": 0.0}, {"member": "S_O–W_Hf", "note": "It lies on site 2 of O's 2 kinds (3 Hf at a mean 2.08 Å in the crystal). -2 is never the stable charge. Its own record has further notes.", "HSE06": 0.05, "DD-r²SCAN": 0.0, "HISS": 0.04}]}]}